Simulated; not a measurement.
{"formula": "MgRh2Sn4", "space_group": "R-3m", "property": "electric field gradients and quadrupole couplings", "method": {"name": "r²SCAN", "program": "dft", "known_error": "In our tests on 74 crystals, 83 quadrupole couplings of various elements lay typically 10% from the measured ones, and within 25% four times in five, though small ones can be far off."}, "notes": ["The gradients are for atoms at rest. Vzz is the tensor's principal value of largest size. A coupling is the size of eQVzz/h, for the isotope's tabulated quadrupole moment Q (Stone, IAEA, INDC(NDS)-0833, 2021). A site's number counts its element's sites in the structure's order.", "Spin–orbit coupling is left out, which can move the gradients at and beside Sn. In our tests it moved some heavy elements' by next to nothing, and Bi's in Bi₂Se₃ by over half."], "caution": "Some of these results are doubtful; see the notes after them.", "values": {"sites": {"Mg": {"Vzz_1e21_V_per_m2": -2.89, "asymmetry": 0.0, "Vzz_axis": "along c (towards a neighbouring Rh)", "isotope": "25Mg", "quadrupole_coupling_size_MHz": 13.9, "highest_NQR_line_MHz": 4.17}, "Rh": {"Vzz_1e21_V_per_m2": 1.82, "asymmetry": 0.0}, "Sn1": {"Vzz_1e21_V_per_m2": 3.78, "asymmetry": 0.0}, "Sn2": {"Vzz_1e21_V_per_m2": 13.8, "asymmetry": 0.0}}}, "structure": {"cell": {"a": 4.395, "c": 27.497}, "sites": [["Mg", "3a", 0, 0, 0], ["Rh", "6c", 0, 0, 0.0989], ["Sn", "6c", 0, 0, 0.2], ["Sn", "6c", 0, 0, 0.3965]], "relaxed_in": "r²SCAN", "starting_structure": "a calculated one from the Alexandria database"}, "ground_state": {"method": "r²SCAN", "program": "dft", "energy_above_hull_meV_per_atom": 27, "magnetic_order": "none"}, "notes_on_the_results": {"notes": ["At Rh, Sn1 and Sn2, a coarser mesh of k-points may change the gradient by up to a quarter, or by 0.04 × 10²¹ V/m² where it is small."]}, "run_times": {"this_property": ["r²SCAN single point with electric field gradients (7 atoms, 2,700 k-points): 11 s on 16 vCPUs (AMD EPYC).", "r²SCAN single point with electric field gradients (7 atoms, 1,350 k-points): 20 s on 4 vCPUs (AMD EPYC).", "Together these used 4.3 vCPU-minutes."]}}